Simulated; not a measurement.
{"formula": "Cs3SrCr2Br9", "space_group": "P-3m1", "property": "band gap", "method": {"name": "HSE06, without phonons or spin–orbit coupling", "program": "dft", "known_error": "In our tests on 44 magnetic insulators of 3d metals, HSE06 missed the measured gap, mostly an edge of absorption, by 0.7 eV on average, and was usually too wide."}, "notes": ["HSE06 can hold up moments and open a false gap in a compound that is really a metal, as many with one d electron or a mixed valence are.", "The remaining notes are on the crystal's structure and ground state.", "r²SCAN+U+rVV10 can choose the wrong magnetic order, or give one to a crystal that really has none."], "caution": "Some of these results are doubtful; see the notes after them.", "values": {"band_gap_eV": 1.55, "gap_type": "direct", "valence_top_at": "M", "conduction_bottom_at": "M", "least_direct_gap_eV": 1.55, "sizes_of_the_largest_moments_within_atomic_spheres_μB": {"Cr": 3.62}}, "structure": {"cell": {"a": 7.74, "c": 9.551}, "sites": [["Cs", "1a", 0, 0, 0], ["Cs", "2d", "1/3", "2/3", 0.3281], ["Sr", "1b", 0, 0, 0.5], ["Cr", "2d", "1/3", "2/3", 0.8484], ["Br", "3e", 0.5, 0, 0], ["Br", "6i", 0.1757, 0.8243, 0.6842]], "relaxed_in": "r²SCAN+U+rVV10 (U = 1 eV on Cr)", "starting_structure": "a calculated one from the Alexandria database"}, "ground_state": {"method": "r²SCAN+U+rVV10", "program": "dft", "energy_above_hull_meV_per_atom": 42, "band_gap_eV": 0.0, "magnetic_order": "ferromagnetic", "kind_of_order_is_decided_in_this_method": false}, "notes_on_the_results": {"notes": ["Both edges belong to the majority spin.", "HSE06's state is the lower of two that were found with the d or f orbitals filled differently, by 29 meV per atom.", "The structure was relaxed as a metal's, since r²SCAN+U+rVV10 leaves it no gap.", "The remaining notes are on the crystal's structure and ground state.", "The magnetic order is undecided, since the lowest states are too close to rank with confidence.", "The Cr ions lie on a symmetry axis and, by a rough count from the net moment, may have their d level partly filled, and no run started from a Jahn–Teller distortion that alternates from ion to ion. So r²SCAN+U+rVV10 could have missed a gap that needs such a distortion, or an order of the orbitals or charges.", "The crystal comes out as a metal with its U, which suits insulators: a U favours moments, and an order of charges or orbitals that would open a gap can be missed."]}, "run_times": {"this_property": ["HSE06 single point with band energies (15 atoms, 36 k-points, bands at 5 k-points, spin-polarised): 2.2 min on 16 vCPUs (Intel Xeon).", "HSE06 single point with band energies, 2 runs (15 atoms, 36 k-points, spin-polarised): 4.1 min (bands at 5 k-points) and 4.1 min (bands at 9 k-points) on 32 vCPUs (Intel Xeon).", "PBEsol+U single point, 6 runs (15 atoms, 9 k-points, spin-polarised): 10 to 30 s each on 4 vCPUs (Intel Xeon), summing to 2.1 min.", "PBEsol+U search for the lowest filling of the orbitals (15 atoms, 9 k-points, spin-polarised, light settings): 4.1 min on 4 vCPUs (Intel Xeon).", "Together these used 5.4 vCPU-hours."]}}